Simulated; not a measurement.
{"formula": "Ba2GaGeN", "space_group": "P2_1/m", "property": "lattice thermal conductivity", "of": {"temperature_K": 300}, "method": {"name": "the phonons' Boltzmann equation with three-phonon, four-phonon and isotope scattering but none by electrons, and wave-like tunnelling between branches, on forces from r²SCAN+rVV10", "program": "The DFT code, phono3py 4.13 and FourPhonon 1.3, with our own scripts for the force constants", "known_error": "In our test of r²SCAN near 300 K on 44 crystals that are bonded in three dimensions, it lay typically 13% above single crystals' measured values and 50% above polycrystals', and one in ten was off by a factor of 2. None of those was a metal or a magnet, or held hydrogen."}, "notes": ["The conductivity is a mean over directions, for the perfect lattice as it is at 0 K, whether or not that survives to this temperature.", "The force constants were fitted to the forces in 142 randomly displaced supercells, without the long-range forces of Born charges, for which the crystal's gap in r²SCAN+rVV10 is too narrow.", "The strongest bonds set the cubic forces' share, which says little of a loosely held atom.", "The carriers' medians are weighted by the heat that each mode carries, and that of the free path needn't be the product of the other two. These medians follow whichever modes still carry the heat, so more scattering can raise them.", "Branches are counted from the lowest at each wavevector.", "The phonons' mesh has 945 wavevectors, and a listed mode's share of the heat is that of all its equivalent wavevectors together. The modes nearest Γ also stand for the longer waves that the mesh misses, so their shares, and those of the lowest frequencies, depend on the mesh.", "Tunnelling between branches is in the conductivity, and is left out of the shares of the heat and of the medians.", "The grains' walls are taken to scatter every phonon. The values by axis within one grain have the bulk crystal's tunnelling.", "As calculated, the crystal has no gap, or one of under 0.1 eV. Heat that electrons carry, which is most of a good metal's, is left out, and so is their scattering of phonons.", "An element's sites are numbered in the order in which the structure lists them.", "The heat capacity and the diffusivity too are the vibrations' alone.", "Wavevectors q are in the reciprocal axes of the conventional cell."], "caution": "The crystal's structure or ground state is in some doubt; see the notes after the results.", "structure": {"cell": {"a": 7.246, "b": 4.184, "c": 9.265, "beta": 108.86}, "sites": [["Ba", "2e", 0.1887, 0.25, 0.3819], ["Ba", "2e", 0.2033, 0.25, 0.9609], ["Ga", "2e", 0.5398, 0.25, 0.754], ["Ge", "2e", 0.6575, 0.25, 0.297], ["N", "2e", 0.8146, 0.25, 0.8281]], "relaxed_in": "r²SCAN+rVV10", "starting_structure": "a measured one from the Crystallography Open Database"}, "values": {"conductivity_W_per_m_K": 2.8, "conductivity_by_axis_W_per_m_K": {"a": 2.3, "b": 3.9, "c": 2.0}, "principal_conductivities_W_per_m_K": [1.9, 2.6, 3.9], "isotopically_pure_conductivity_W_per_m_K": 2.8, "conductivity_in_100_nm_grains_W_per_m_K": 1.9, "conductivity_by_axis_within_one_100_nm_grain_W_per_m_K": {"a": 1.4, "b": 2.9, "c": 1.3}, "frequency_below_which_heat_is_carried_in_100_nm_grains_cm-1": {"50%": 49, "90%": 110}, "percent_of_heat_by_the_lowest_three_branches_in_100_nm_grains": 63, "lattice_thermal_diffusivity_mm2_per_s": 1.9, "isochoric_heat_capacity_MJ_per_m3_K": 1.45, "heat_carriers": {"median_free_path_nm": 34, "median_speed_km_per_s": 2.0, "median_lifetime_ps": 16, "percent_of_heat_capacity_that_carries_half_the_heat": 1.2}, "frequency_below_which_heat_is_carried_cm-1": {"50%": 39, "90%": 92}, "percent_of_heat_by_frequency_cm-1": {"0 to 20": 18, "20 to 40": 33, "40 to 60": 23, "60 to 80": 13, "80 to 100": 4, "100 to 120": 3, "120 to 140": 1, "over 140": 4}, "percent_of_heat_by_branch": {"1": 23, "2": 27, "3": 24, "4": 6, "5": 4, "6": 2, "7 to 30": 15}, "modes_that_carry_the_most_heat": [{"branch": 3, "at": "q = (0, 1/15, 0)", "equivalent_wavevectors": 2, "frequency_cm-1": 23, "speed_km_per_s": 4.2, "lifetime_ps": 58, "percent_of_heat": 2.3}, {"branch": 3, "at": "q = (0, 0, 1/7)", "equivalent_wavevectors": 2, "frequency_cm-1": 20, "speed_km_per_s": 3.8, "lifetime_ps": 71, "percent_of_heat": 2.3}, {"branch": 3, "at": "q = (1/9, 1/15, 0)", "equivalent_wavevectors": 4, "frequency_cm-1": 29, "speed_km_per_s": 3.7, "lifetime_ps": 39, "percent_of_heat": 2.1}, {"branch": 3, "at": "q = (1/9, 0, 0)", "equivalent_wavevectors": 2, "frequency_cm-1": 22, "speed_km_per_s": 3.9, "lifetime_ps": 60, "percent_of_heat": 2.0}, {"branch": 2, "at": "q = (0, 1/15, 1/7)", "equivalent_wavevectors": 4, "frequency_cm-1": 18, "speed_km_per_s": 2.4, "lifetime_ps": 88, "percent_of_heat": 1.9}, {"branch": 2, "at": "q = (1/9, 0, 0)", "equivalent_wavevectors": 2, "frequency_cm-1": 12, "speed_km_per_s": 2.2, "lifetime_ps": 150, "percent_of_heat": 1.7}, {"branch": 3, "at": "q = (1/9, 0, −1/7)", "equivalent_wavevectors": 2, "frequency_cm-1": 23, "speed_km_per_s": 3.7, "lifetime_ps": 52, "percent_of_heat": 1.6}, {"branch": 1, "at": "q = (0, 0, 1/7)", "equivalent_wavevectors": 2, "frequency_cm-1": 11, "speed_km_per_s": 2.3, "lifetime_ps": 130, "percent_of_heat": 1.6}], "heat_capacity_weighted_anharmonic_linewidth_percent_of_frequency": 2.1, "cubic_forces_at_classical_thermal_displacements_percent_of_harmonic": 20, "four_phonon_percent_of_heat_carrying_phonons_scattering": 8, "tunnelling_percent_of_conductivity": 4}, "ground_state": {"method": "r²SCAN+rVV10", "program": "dft", "energy_above_hull_meV_per_atom": 0, "magnetic_order": "none"}, "notes_on_the_results": {"notes": ["The direction of the lowest principal value lies 21° from c.", "The conductivity would be 10% higher without four-phonon scattering, and 2% lower in the relaxation-time approximation.", "Our own correction for the longest sound waves, which phono3py's mesh samples poorly, gives 11% of the conductivity.", "Tunnelling isn't calculated again for the mean values without four-phonon scattering, with one isotope of each element and in grains, but is held at 0.11 W/(m K).", "By the fitted force constants, the lowest optical mode at Γ is 58 cm⁻¹, with 61% of its kinetic energy on Ba (48% on Ba1 and 14% on Ba2), 24% on Ga and 13% on Ge; and the lowest mode of the waves that double the cell, at q = (0, 0, 1/2), is 34 cm⁻¹, moving the atoms mostly along a, with 62% of its kinetic energy on Ba (45% on Ba2 and 18% on Ba1), 18% on Ga and 16% on Ge. Under 40 cm⁻¹ the fit can be off by tens of cm⁻¹, and can hide a weak instability.", "A separate calculation of its harmonic spectrum, by frozen waves, found no imaginary mode at its own wavevectors.", "The remaining notes are on the crystal's structure and ground state.", "In r²SCAN+rVV10, a gap as narrow as this crystal's is often half the real one, or less."]}, "run_times": {"this_property": ["Drawing of randomly displaced supercells: 1 s on 4 vCPUs (Intel Xeon).", "r²SCAN+rVV10 single point, 146 runs: from 15 s (30 atoms, 3×3×3 k-mesh) to 78 s (50 atoms, 40 k-points) on 16 vCPUs (AMD EPYC), summing to 70 min.", "phono3py and FourPhonon, phonon Boltzmann transport with three-phonon scattering and randomly sampled four-phonon processes, after a fit of force constants to given forces (10 atoms, 945 three-phonon q-points): 4.9 min on 16 vCPUs (Intel Xeon).", "Together these used 20 vCPU-hours."]}}